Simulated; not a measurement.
{"formula": "V2O5", "space_group": "Pbam", "property": "electric field gradients and quadrupole couplings", "method": {"name": "r²SCAN", "program": "dft", "known_error": "In our tests on 74 crystals, 83 quadrupole couplings of various elements lay typically 10% from the measured ones, and within 25% four times in five, though small ones can be far off."}, "notes": ["The gradients are for atoms at rest. Vzz is the tensor's principal value of largest size. A coupling is the size of eQVzz/h, for the isotope's tabulated quadrupole moment Q (Stone, IAEA, INDC(NDS)-0833, 2021). A site's number counts its element's sites in the structure's order.", "The remaining notes are on the crystal's structure and ground state.", "The gap in r²SCAN is typically 20 to 30% too narrow, by our tests."], "caution": "The crystal's structure or ground state is in some doubt; see the notes after the results.", "values": {"sites": {"V": {"Vzz_1e21_V_per_m2": 5.67, "asymmetry": 0.5, "Vzz_axis": "at 76° to its shortest bond (to O)", "isotope": "51V", "quadrupole_coupling_size_MHz": 7.13, "highest_NQR_line_MHz": 1.49}, "O1": {"Vzz_1e21_V_per_m2": 4.66, "asymmetry": 0.76, "isotope": "17O", "quadrupole_coupling_size_MHz": 2.89, "highest_NQR_line_MHz": 0.795}, "O2": {"Vzz_1e21_V_per_m2": 2.45, "asymmetry": 0.46, "isotope": "17O", "quadrupole_coupling_size_MHz": 1.52, "highest_NQR_line_MHz": 0.439}, "O3": {"Vzz_1e21_V_per_m2": 3.78, "asymmetry": 0.31, "isotope": "17O", "quadrupole_coupling_size_MHz": 2.34, "highest_NQR_line_MHz": 0.689}}}, "measured": ["Measured on V2O5 (Pmmn): field gradient asymmetry 0.04 (for V, by nuclear magnetic resonance, on a single crystal).", "Measured on V2O5 (Pmmn): quadrupole coupling 0.805 MHz (for V, for ⁵¹V, by nuclear magnetic resonance, on a single crystal)."], "structure": {"cell": {"a": 4.874, "b": 12.17, "c": 3.222}, "sites": [["V", "4g", 0.1266, 0.1363, 0], ["O", "2a", 0, 0, 0], ["O", "4g", 0.1522, 0.7922, 0], ["O", "4h", 0.2153, 0.6284, 0.5]], "relaxed_in": "r²SCAN", "starting_structure": "a calculated one from the Alexandria database"}, "ground_state": {"method": "r²SCAN", "program": "dft", "energy_above_hull_meV_per_atom": 62, "magnetic_order": "none"}, "notes_on_the_results": {"notes": ["By Löwdin's projections, V's d orbitals hold 3.21 electrons, and dxy + dx²−y² − (dxz + dyz)/2 − dz² is +0.16, with z along the axis of Vzz. These counts move charge from anions to cations, so they compare only between sites with like neighbours, and to about 0.03 electron. A positive imbalance makes Vzz more positive, but uneven p orbitals, which aren't counted, often outweigh it.", "The remaining notes are on the crystal's structure and ground state.", "The crystal lies 62 meV per atom above another structure of this formula, one from our own calculations in space group P4/n.", "Another structure of this formula, a measured one (COD 2020756) in space group Pmmn, lies 50 meV per atom below the crystal."]}, "run_times": {"this_property": ["r²SCAN single point with electric field gradients (14 atoms, 192 k-points): 11 s on 4 vCPUs (AMD EPYC).", "r²SCAN single point (14 atoms, 192 k-points): 18 s on 4 vCPUs (AMD EPYC).", "Together these used 1.9 vCPU-minutes."]}}